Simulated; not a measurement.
{"formula": "Cs6HF5", "space_group": "C2/m", "property": "band gap", "method": {"name": "HSE06, without phonons or spin–orbit coupling, but for the values that name the coupling", "program": "dft"}, "notes": ["Coordinates of k are in the reciprocal axes of the conventional cell."], "values": {"band_gap_eV": 4.65, "gap_type": "indirect", "valence_top_at": "zone-boundary point k = (0, 1, 0.5)", "conduction_bottom_at": "zone-boundary point k = (0, 1, 0)", "least_direct_gap_eV": 4.71, "least_direct_gap_at": "zone-boundary point k = (0.5, 0.5, −0.5)", "band_gap_with_spin_orbit_eV": 4.65}, "structure": {"cell": {"a": 7.337, "b": 12.713, "c": 7.336, "beta": 109.48}, "sites": [["Cs", "4i", 0.2555, 0, 0.7454], ["Cs", "8j", 0.2451, 0.3298, 0.7469], ["H", "2a", 0, 0, 0], ["F", "2d", 0, 0.5, 0.5], ["F", "4g", 0, 0.3327, 0], ["F", "4h", 0, 0.1645, 0.5]], "relaxed_in": "r²SCAN+rVV10", "starting_structure": "a calculated one from the Alexandria database"}, "ground_state": {"method": "r²SCAN+rVV10", "program": "dft", "energy_above_hull_meV_per_atom": 4, "band_gap_eV": 3.74, "magnetic_order": "none"}, "notes_on_the_results": {"notes": ["Spin–orbit coupling doesn't change the gap in r²SCAN on this structure, and so is taken not to change HSE06's."], "on_the_method": {"known_error": "In our tests on ten ionic halides to which it gave 4 to 6 eV, HSE06 was 1.1 to 2.6 eV narrower than the measured band gap."}}, "run_times": {"this_property": ["HSE06 single point with band energies (12 atoms, 3×3×3 k-mesh, bands at 7 k-points): 59 s on 16 vCPUs (Intel Xeon).", "r²SCAN single point, 2 runs (12 atoms): 9 s (3×3×3 k-mesh) and 24 s (5×5×5 k-mesh) on 4 vCPUs (Intel Xeon).", "r²SCAN single point with band energies, 2 runs (12 atoms, 3×3×3 k-mesh): 7 s (bands at 80 k-points) and 14 s (bands at 63 k-points) on 16 vCPUs.", "r²SCAN+SOC single point with band energies (12 atoms, 3×3×3 k-mesh, with a search for the band edges over many further k-points): 13 s on 16 vCPUs (Intel Xeon).", "Together these used 27 vCPU-minutes.", "Of these, the runs added for a study of the band edges with spin–orbit coupling (methods run: r²SCAN, r²SCAN+SOC) used 11 vCPU-minutes.", "A calculation may also rest on runs that weren't added for it."]}}